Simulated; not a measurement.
{"formula": "CaLaPtAu", "space_group": "Amm2", "property": "plasma frequency and Fermi velocity", "method": {"name": "r²SCAN", "program": "The DFT code and BoltzTraP2 26.3.1", "known_error": "In our tests on 28 metals, its plasma frequencies missed the measured ones by 13% in the median and were mostly too high, most of all in the magnets Fe and FeSn, at 1.7 and 2.6 times the measured."}, "notes": ["BoltzTraP2 interpolated the bands from 342 irreducible k-points. The sums over the Fermi surface are at 300 K, without spin–orbit coupling. The plasma frequency is Drude's, unscreened. All electrons are taken to have one mean free path λ, which isn't calculated. Correlations that make electrons heavier are left out."], "structure": {"cell": {"a": 4.425, "b": 4.024, "c": 11.338}, "sites": [["Ca", "2a", 0, 0, 0], ["La", "2b", 0.5, 0, 0.2756], ["Pt", "2a", 0, 0, 0.7295], ["Au", "2b", 0.5, 0, 0.5559]], "relaxed_in": "r²SCAN", "starting_structure": "a calculated one from the Alexandria database"}, "values": {"plasma_frequency_eV": 3.99, "rms_fermi_velocity_1e5_m_per_s": 4.92, "resistivity_times_mean_free_path_1e-16_ohm_m2": 16.2, "lowest_plasma_frequency_eV": 3.24, "highest_plasma_frequency_eV": 4.4, "resistivity_times_mean_free_path_along_best_axis_1e-16_ohm_m2": 14.0, "resistivity_times_mean_free_path_along_worst_axis_1e-16_ohm_m2": 23.3}, "ground_state": {"method": "r²SCAN", "program": "dft", "energy_above_hull_meV_per_atom": 28, "magnetic_order": "none"}, "notes_on_the_results": {"notes": ["The plasma frequency is 4.40 eV along a, 4.23 along b and 3.24 along c, with a root mean square of 3.99. On their own k-mesh, these sums have 0.63 states per eV and atom at the Fermi level.", "The resistivity times λ is 14.0 × 10⁻¹⁶ Ω m² along b, 14.2 along a and 23.3 along c, with a harmonic mean of 16.2."]}, "run_times": {"this_property": ["r²SCAN single point with band energies, 3 runs (4 atoms, 480 k-points): from 17 s (bands at 132 k-points) to 30 s (bands at 320 k-points) on 4 vCPUs (AMD EPYC), summing to 68 s.", "BoltzTraP2, band interpolation and Boltzmann transport, 2 runs (4 atoms, 3 bands): 5 s (132 irreducible k-points) and 6 s (342 irreducible k-points) on 4 vCPUs (Intel Xeon).", "Together these used 5.3 vCPU-minutes."]}}